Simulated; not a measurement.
{"formula": "U2Ni21B6", "space_group": "Fm-3m", "property": "Bader charges", "method": {"name": "r²SCAN, with Bader's analysis of the density", "program": "our DFT code", "known_error": "In our tests on over 100 crystals, our DFT code's and VASP's mean charges of an element differed by 0.01 e in the median, and by about 0.3 e at most, in perchlorates, where our DFT code's match a calculation with all the electrons."}, "notes": ["Sites are numbered by element in the order of the structure's list, and are given only where an element's atoms differ by 0.05 e or more.", "A Bader charge is not an oxidation state: in a salt it's usually smaller, and in an alloy it also counts how the atoms share the space.", "Our own script averages the atoms' charges, and gives any maximum of the density on a bond between two like atoms of a non-metal or metalloid to those atoms.", "Electrons between the atoms, as in an electride, count as an atom's unless the density has a maximum there.", "The values leave out spin–orbit coupling.", "The remaining notes are on the crystal's structure and ground state.", "A partly filled 5f shell has several states in r²SCAN, and a calculation can end in one that is up to 0.1 eV per atom above the lowest, with another gap and another ranking of the magnetic orders. In our tests, r²SCAN's volumes for metals with moments on uranium ran from 4% too small to 7% too large.", "DFT can miss strong correlation in the 5f bands of uranium, so the real states at the Fermi level may be quite different."], "caution": "The crystal's structure or ground state is in some doubt; see the notes after the results.", "structure": {"cell": {"a": 10.548}, "sites": [["U", "8c", 0.25, 0.25, 0.25], ["Ni", "4a", 0, 0, 0], ["Ni", "32f", 0.3852, 0.3852, 0.3852], ["Ni", "48h", 0, 0.1702, 0.1702], ["B", "24e", 0.2655, 0, 0]], "relaxed_in": "r²SCAN", "starting_structure": "a measured one from the Crystallography Open Database"}, "values": {"mean_charges_e": {"U": 1.25, "Ni": -0.03, "B": -0.31}, "charges_of_unlike_sites_e": {"Ni1": 0.18, "Ni2": 0.03, "Ni3": -0.09}, "mean_basin_volumes_Å3": {"U": 17.0, "Ni": 10.2, "B": 7.4}}, "ground_state": {"method": "r²SCAN", "program": "our DFT code", "energy_above_hull_meV_per_atom": 0, "magnetic_order": "ferromagnetic", "kind_of_order_is_decided_in_this_method": false}, "notes_on_the_results": {"notes": ["The remaining notes are on the crystal's structure and ground state.", "The ground state's moments on uranium are the spins alone, without the orbital moments that spin–orbit coupling brings. The real moments on uranium, and their order, may be quite different, and in many such metals they vanish.", "The magnetic order is undecided, since the lowest states are too close to rank with confidence. DFT often gives a metal weak moments that the real one lacks, so this one's may not be real.", "The moments vanish in a run with spin–orbit coupling, so the magnetic order that is given may exist only without it."]}, "run_times": {"this_property": ["Our DFT code, r²SCAN single point with Bader charges (29 atoms, 8×8×8 k-mesh, spin-polarised): 1.9 min on 16 vCPUs (Intel Xeon)."]}}